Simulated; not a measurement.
{"formula": "CuMg2GaS4", "space_group": "I-42m", "property": "lattice thermal conductivity", "of": {"temperature_K": 300}, "method": {"name": "the phonons' Boltzmann equation with three-phonon, four-phonon and isotope scattering, and wave-like tunnelling between branches, on forces from r²SCAN", "program": "The DFT code, phono3py 4.13 and FourPhonon 1.3, with our own scripts for the force constants", "known_error": "In our test of r²SCAN near 300 K on 44 crystals that are bonded in three dimensions, it lay typically 13% above single crystals' measured values and 50% above polycrystals', and one in ten was off by a factor of 2."}, "notes": ["The crystal is taken as perfectly ordered, and any mixing of its elements on one kind of site, as in a solid solution, would usually lower the conductivity, and greatly if their masses differ widely.", "The conductivity is a mean over directions, for the perfect lattice as it is at 0 K, whether or not that survives to this temperature.", "The force constants were fitted to the forces in 140 randomly displaced supercells, with Born charges found by perturbation theory with r²SCAN.", "The strongest bonds set the cubic forces' share, which says little of a loosely held atom.", "The carriers' medians are weighted by the heat that each mode carries, and that of the free path needn't be the product of the other two. These medians follow whichever modes still carry the heat, so more scattering can raise them.", "Branches are counted from the lowest at each wavevector.", "The phonons' mesh has 1,210 wavevectors, and a listed mode's share of the heat is that of all its equivalent wavevectors together. The modes nearest Γ also stand for the longer waves that the mesh misses, so their shares, and those of the lowest frequencies, depend on the mesh.", "Tunnelling between branches is in the conductivity, and is left out of the shares of the heat and of the medians.", "The grains' walls are taken to scatter every phonon. The values by axis within one grain have the bulk crystal's tunnelling.", "Wavevectors q are in the reciprocal axes of the conventional cell.", "The remaining notes are on the crystal's structure and ground state.", "r²SCAN puts Cu's and Ag's filled d levels too high, so such a compound's gap is typically 0.6 to 1.1 eV too narrow, and can close."], "structure": {"cell": {"a": 5.494, "c": 10.919}, "sites": [["Cu", "2a", 0, 0, 0], ["Mg", "4d", 0, 0.5, 0.25], ["Ga", "2b", 0, 0, 0.5], ["S", "8i", 0.2464, 0.2464, 0.384]], "relaxed_in": "r²SCAN", "starting_structure": "a calculated one, made by putting other elements into a structure from the Materials Project or the Crystallography Open Database and relaxing it with the learned potential PET-OMat"}, "values": {"conductivity_W_per_m_K": 6.5, "conductivity_by_axis_W_per_m_K": {"a": 6.8, "b": 6.8, "c": 5.8}, "isotopically_pure_conductivity_W_per_m_K": 6.6, "conductivity_in_100_nm_grains_W_per_m_K": 3.3, "conductivity_by_axis_within_one_100_nm_grain_W_per_m_K": {"a": 3.7, "b": 3.7, "c": 2.6}, "frequency_below_which_heat_is_carried_in_100_nm_grains_cm-1": {"50%": 58, "90%": 151}, "percent_of_heat_by_the_lowest_three_branches_in_100_nm_grains": 69, "lattice_thermal_diffusivity_mm2_per_s": 3.7, "isochoric_heat_capacity_MJ_per_m3_K": 1.78, "heat_carriers": {"median_free_path_nm": 110, "median_speed_km_per_s": 2.7, "median_lifetime_ps": 31, "percent_of_heat_capacity_that_carries_half_the_heat": 0.61}, "frequency_below_which_heat_is_carried_cm-1": {"50%": 42, "90%": 132}, "percent_of_heat_by_frequency_cm-1": {"0 to 20": 17, "20 to 40": 30, "40 to 60": 28, "60 to 80": 9, "80 to 100": 1, "100 to 120": 3, "120 to 140": 5, "140 to 160": 4, "over 160": 4}, "percent_of_heat_by_branch": {"1": 40, "2": 28, "3": 15, "4": 1, "5": 1, "6": 1, "7 to 24": 15}, "modes_that_carry_the_most_heat": [{"branch": 1, "at": "q = (1/11, 0, 0)", "equivalent_wavevectors": 4, "frequency_cm-1": 18, "speed_km_per_s": 3.1, "lifetime_ps": 250, "percent_of_heat": 5.8}, {"branch": 3, "at": "q = (1/11, 0, 0)", "equivalent_wavevectors": 4, "frequency_cm-1": 29, "speed_km_per_s": 5.2, "lifetime_ps": 65, "percent_of_heat": 4.0}, {"branch": 2, "at": "q = (1/11, 0, 1/5)", "equivalent_wavevectors": 8, "frequency_cm-1": 30, "speed_km_per_s": 3.4, "lifetime_ps": 59, "percent_of_heat": 3.0}, {"branch": 3, "at": "q = (1/11, 0, 1/5)", "equivalent_wavevectors": 8, "frequency_cm-1": 47, "speed_km_per_s": 5.2, "lifetime_ps": 26, "percent_of_heat": 2.9}, {"branch": 1, "at": "q = (1/11, 0, 1/5)", "equivalent_wavevectors": 8, "frequency_cm-1": 19, "speed_km_per_s": 2.3, "lifetime_ps": 130, "percent_of_heat": 2.9}, {"branch": 2, "at": "q = (1/11, 0, 0)", "equivalent_wavevectors": 4, "frequency_cm-1": 19, "speed_km_per_s": 3.4, "lifetime_ps": 98, "percent_of_heat": 2.5}, {"branch": 3, "at": "q = (0, 0, 1/5)", "equivalent_wavevectors": 2, "frequency_cm-1": 34, "speed_km_per_s": 5.4, "lifetime_ps": 64, "percent_of_heat": 2.5}, {"branch": 1, "at": "q = (1/11, 1/11, 1/5)", "equivalent_wavevectors": 8, "frequency_cm-1": 24, "speed_km_per_s": 2.5, "lifetime_ps": 100, "percent_of_heat": 2.3}], "heat_capacity_weighted_anharmonic_linewidth_percent_of_frequency": 2.3, "cubic_forces_at_classical_thermal_displacements_percent_of_harmonic": 20, "four_phonon_percent_of_heat_carrying_phonons_scattering": 13, "tunnelling_percent_of_conductivity": 3}, "ground_state": {"method": "r²SCAN", "program": "dft", "energy_above_hull_meV_per_atom": 38, "magnetic_order": "none"}, "notes_on_the_results": {"notes": ["The conductivity would be 15% higher without four-phonon scattering, and unchanged in the relaxation-time approximation.", "Our own correction for the longest sound waves, which phono3py's mesh samples poorly, gives 14% of the conductivity.", "Tunnelling isn't calculated again for the mean values without four-phonon scattering, with one isotope of each element and in grains, but is held at 0.18 W/(m K).", "By the fitted force constants, the lowest optical mode at Γ is 88 cm⁻¹, moving the atoms mostly along c, with 66% of its kinetic energy on Cu and 24% on Ga; and the lowest mode of the waves that double the cell, at the zone-boundary point q = (0, 0, 1), is 64 cm⁻¹, moving the atoms mostly perpendicular to c, with 50% of its kinetic energy on Cu, 25% on S and 22% on Ga.", "A separate calculation of its harmonic spectrum, by frozen waves, found no imaginary mode at its own wavevectors."]}, "run_times": {"this_property": ["Drawing of randomly displaced supercells: 1 s on 4 vCPUs (Intel Xeon).", "r²SCAN single point, 68 runs: from 6 s (40 atoms, 9 k-points) to 19 s (40 atoms, 24 k-points) on 16 vCPUs (AMD EPYC), summing to 12 min.", "r²SCAN single point, 76 runs: from 13 s (24 atoms, 9 k-points) to 31 s (32 atoms, 12 k-points) on 4 vCPUs (AMD EPYC), summing to 28 min.", "r²SCAN DFPT permittivity and Born charges with their ground state (8 atoms, 5×5×5 k-mesh, further k-points of its own for the field's response): 11 s on 16 vCPUs (AMD EPYC).", "phono3py and FourPhonon, phonon Boltzmann transport with three-phonon scattering and randomly sampled four-phonon processes, after a fit of force constants to given forces (8 atoms, 1,210 three-phonon q-points): 3.0 min on 16 vCPUs (AMD EPYC).", "Together these used 6.0 vCPU-hours."]}}